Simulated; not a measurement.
{"formula": "Rh4GeSb3", "space_group": "Pm", "property": "Bader charges", "method": {"name": "r²SCAN, with Bader's analysis of the density", "program": "our DFT code", "known_error": "In our tests on over 100 crystals, our DFT code's and VASP's mean charges of an element differed by 0.01 e in the median, and by about 0.3 e at most, in perchlorates, where our DFT code's match a calculation with all the electrons."}, "notes": ["Sites are numbered by element in the order of the structure's list, and are given only where an element's atoms differ by 0.05 e or more.", "A Bader charge is not an oxidation state: in a salt it's usually smaller, and in an alloy it also counts how the atoms share the space.", "Our own script averages the atoms' charges, and gives any maximum of the density on a bond between two like atoms of a non-metal or metalloid to those atoms.", "Electrons between the atoms, as in an electride, count as an atom's unless the density has a maximum there.", "The values leave out spin–orbit coupling."], "values": {"mean_charges_e": {"Rh": -0.47, "Ge": 0.36, "Sb": 0.5}, "charges_of_unlike_sites_e": {"Rh1": -0.46, "Rh2": -0.5, "Rh3": -0.44, "Rh4": -0.47}, "mean_basin_volumes_Å3": {"Rh": 17.4, "Ge": 15.4, "Sb": 19.1}}, "structure": {"cell": {"a": 5.843, "b": 3.815, "c": 6.376, "beta": 90.36}, "sites": [["Rh", "1a", 0, 0, 0], ["Rh", "1a", 0.4929, 0, 0.8772], ["Rh", "1b", 0.0078, 0.5, 0.3782], ["Rh", "1b", 0.4929, 0.5, 0.475], ["Ge", "1a", 0.2943, 0, 0.2756], ["Sb", "1a", 0.7978, 0, 0.5898], ["Sb", "1b", 0.1919, 0.5, 0.7746], ["Sb", "1b", 0.6848, 0.5, 0.0985]], "relaxed_in": "r²SCAN", "starting_structure": "a calculated one from the Open Quantum Materials Database"}, "ground_state": {"method": "r²SCAN", "program": "our DFT code", "energy_above_hull_meV_per_atom": 11, "magnetic_order": "none"}, "run_times": {"this_property": ["Our DFT code, r²SCAN single point with Bader charges (8 atoms, 616 k-points): 25 s on 16 vCPUs (AMD EPYC)."]}}